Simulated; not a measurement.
{"formula": "Ti5Pd5Pt2", "space_group": "C2/m", "property": "relaxed structure and formation energy", "method": {"name": "r²SCAN", "program": "dft", "known_error": "On alloys and other crystals with few anions or none in our tests, it missed measured formation enthalpies by 0.05 eV per atom and volumes by 1.5% on average. Its competing phases and elements may have used any of our builds. Put on one zero, their energies agreed within 0.13 meV per atom in nine of ten, but about one magnetic run in fifty ended in another state."}, "notes": ["A learned potential took the relaxation's first steps, and DFT finished it. No distortion of lower symmetry was looked for, except any that an order of spins or orbitals brings, so the crystal may be unstable against one.", "The values with spin–orbit coupling rest on a further run, with no atom moved. All the others leave it out.", "The hull is built from a list of measured and predicted phases of these elements, in the same method. Most of those were relaxed by a learned potential and then loosely by DFT, which in a few left the potential's cell as it was.", "In our tests the cohesive energies of 22 transition metals missed by 0.4 eV per atom on average, and a compound carries its elements' errors in proportion.", "The states at the Fermi level are averaged over about 0.1 eV.", "A label such as Ti1 counts that element's sites, in the structure's order.", "The formation energy is relative to ω-Ti (lower in r²SCAN than its usual form), fcc Pd (ferromagnetic in r²SCAN, unlike the real metal; the moments lower that metal by about 10 meV per Pd atom) and fcc Pt.", "Our list of phases has no other structure of this formula, so none was compared."], "structure": {"cell": {"a": 12.03, "b": 3.748, "c": 8.999, "beta": 114.44}, "sites": [["Ti", "2a", 0, 0, 0], ["Ti", "4i", 0.154, 0, 0.4843], ["Ti", "4i", 0.258, 0, 0.2359], ["Pd", "2d", 0, 0.5, 0.5], ["Pd", "4i", 0.3435, 0, 0.0016], ["Pd", "4i", 0.4068, 0, 0.7426], ["Pt", "4i", 0.0856, 0, 0.745]], "relaxed_in": "r²SCAN", "before_relaxation": {"source": "a calculated one from the Alexandria database", "space_group": "C2/m", "cell": {"a": 12.075, "b": 3.803, "c": 9.02, "beta": 114.77}, "sites": [["Ti", "2a", 0, 0, 0], ["Ti", "4i", 0.1549, 0, 0.4854], ["Ti", "4i", 0.2576, 0, 0.2365], ["Pd", "2d", 0, 0.5, 0.5], ["Pd", "4i", 0.343, 0, 0.0013], ["Pd", "4i", 0.4064, 0, 0.7418], ["Pt", "4i", 0.0856, 0, 0.7454]]}}, "values": {"formation_energy_eV_per_atom": -0.659, "energy_above_hull_meV_per_atom": 100, "cohesive_energy_eV_per_atom": 5.27, "band_gap_eV": 0.0, "states_at_fermi_level_per_eV_per_atom": 0.76, "unenhanced_sommerfeld_coefficient_mJ_per_K2_per_mol_of_atoms": 1.8, "density_g_per_cm3": 10.44, "volume_Å3_per_atom": 15.39, "magnetic_order": "none", "formation_energy_with_spin_orbit_eV_per_atom": -0.654, "band_gap_with_spin_orbit_eV": 0.0, "states_at_fermi_level_with_spin_orbit_per_eV_per_atom": 0.76, "dimensions_of_bonding": 3, "is_polar": false, "nearest_neighbours_Å": {"Ti–Pt": 2.61, "Ti–Pd": 2.64}, "neighbours": {"Ti1": "8 Pd (4 at 2.66 and 4 at 2.83 Å), 2 Pt at 2.88 Å and 2 Ti at 2.95 Å [cuboctahedron]", "Ti2": "5 Pd (2 at 2.64, 2 at 2.68 and 1 at 2.97 Å), 2 Pt at 2.76 and 2.79 Å and 5 Ti (2 at 2.90, 2 at 2.96 and 1 at 2.98 Å) [cuboctahedron]", "Ti3": "2 Pt at 2.61 Å, 6 Pd at 2.70 to 2.90 Å and 4 Ti (1 at 2.95, 2 at 2.96 and 1 at 2.98 Å) [cuboctahedron]", "Pd1": "6 Ti (4 at 2.68 and 2 at 2.90 Å), 4 Pt at 2.75 Å and 2 Pd at 2.84 Å [cuboctahedron]", "Pd2": "5 Ti (2 at 2.66, 1 at 2.70 and 2 at 2.72 Å), 4 Pd (1 at 2.74, 2 at 2.92 and 1 at 2.93 Å) and 3 Pt (2 at 2.80 and 1 at 3.00 Å) [cuboctahedron]", "Pd3": "7 Ti at 2.64 to 2.97 Å, 3 Pd (1 at 2.74, 1 at 2.84 and 1 at 2.93 Å) and 2 Pt at 2.85 Å [cuboctahedron]", "Pt": "5 Ti at 2.61 to 2.88 Å and 7 Pd at 2.75 to 3.00 Å [cuboctahedron]"}, "shortest_distances_of_other_pairs_Å": {"Pt–Pt": 3.75}, "lowest_mixture_of_other_formulas": [{"formula": "TiPd2", "space_group": "Immm", "share_of_atoms": 0.625, "formation_energy_eV_per_atom": -0.649, "structure_is_from": "the Materials Project"}, {"formula": "TiPt", "space_group": "P2_1/m", "share_of_atoms": 0.208, "formation_energy_eV_per_atom": -1.005, "structure_is_by_analogy": true}, {"formula": "Ti5Pt3", "space_group": "P-4m2", "share_of_atoms": 0.167, "formation_energy_eV_per_atom": -0.866, "structure_is_by_analogy": true}], "energy_above_that_mixture_meV_per_atom": 100}, "notes_on_the_results": {"notes": ["No lower state came from starting with parallel or opposed spins."]}, "run_times": {"relaxation_and_ground_state": ["The learned potential PET-MAD, first guess at the structure, which DFT may not use (12 atoms): 15 s on 4 vCPUs (AMD EPYC).", "r²SCAN single point, 2 runs (12 atoms): 17 s (200 k-points, light settings) and 25 s (54 k-points, spin-polarised) on 4 vCPUs (Intel Xeon).", "r²SCAN single point, 18 runs (12 atoms): from 6 s to 39 s (both of those: 200 k-points, spin-polarised, light settings) on 16 vCPUs, summing to 6.5 min.", "r²SCAN relaxation (12 atoms, 240 k-points, 6 steps): 20 s on 16 vCPUs (Intel Xeon).", "r²SCAN single point with band energies (12 atoms, 288 k-points, bands at 314 k-points): 41 s on 16 vCPUs (Intel Xeon).", "r²SCAN single point with density of states (12 atoms, 108 k-points, 864-point k-mesh for the density of states): 12 s on 16 vCPUs (AMD EPYC).", "r²SCAN+SOC single point with density of states (12 atoms, 108 k-points, 864-point k-mesh for the density of states): 89 s on 16 vCPUs (Intel Xeon).", "Together these used 2.5 vCPU-hours."]}}